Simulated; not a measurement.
{"material": "amorphous Hf₄₂Al₂₅La₂₁Zr₁₂ oxide", "nominal_atomic_percent": {"Al": 9.03, "Hf": 15.16, "La": 7.58, "O": 63.9, "Zr": 4.33}, "how_its_cells_were_made": "The learned potential PET-MAD-S 1.6 cooled 6 melts of about 99 atoms (starting temperature 4400 to 4500 K) at 96 to 99 K/ps, with its pressure corrected to DFT's, to 45% of their starting temperature, and then to 300 K in a few ps. VASP, in r²SCAN+rVV10 without spin, then relaxed each glass's atoms and volume at 0 K. Springs kept the hot anions from pairing. So fast a quench leaves more disorder than a real glass has, and the composition may really crystallise or unmix.", "cells": 6, "density": {"method": "The volume that VASP's r²SCAN+rVV10 gave after the learned potential's quench.", "known_error": "It was 4% from the measured density (root mean square) in 45 oxide glasses and dense films.", "g_per_cm3": 6.94}, "thermal_conductivity": {"method": "Calculated by the harmonic theory of Allen and Feldman, in r²SCAN+rVV10 without spin, by our plane-wave PAW DFT code. That relaxed each cell's atoms again at its volume, to 0.003 eV/Å, and found its force constants by perturbation theory, at 500 eV and Γ. They were interpolated to 4×4×4 wavevectors, with the long-ranged forces of the Born charges. A mode's diffusivity sums its couplings to the others by the heat flux, and we gave that sum's delta function a Gaussian's standard deviation of 1.1 to 1.2 meV, which is four spacings of the lower half of the modes. The modes have Bose–Einstein statistics, and the structure is frozen at every temperature. Anharmonicity, the long free paths of sound waves, any electrons' heat and a film's interfaces are left out.", "known_error": "It usually reads low, and it failed its check on films. For about 55 bulk oxide glasses at room temperature, it gave a median 0.8 of the measured value, and 0.65 to 1.1 for eight in ten. About a quarter of those were measured as diffusivities, which we multiplied by our own heat capacities. For 19 oxide and nitride films the median was 0.8 too, but that range was 0.5 to 1.6, and it predicted the changes between one laboratory's films no better than assuming none. In–Zn and In–Ga–Zn oxides read 0.45 to 0.75, and no oxide of Hf or Zr could be checked. Other temperatures are nearly unchecked, and the cold values can be much lower still, as Si₃N₄'s was at 100 K.", "numerical_tests": "In tests on three to fourteen oxide cells each, other k-points, a higher cutoff or HSE06 moved the value at 300 K by under 2%. Twice the atoms moved Al₂O₃'s by 2%, and SiO₂'s by −1 ± 8%. VASP's force constants, with our own sum, agreed within 3% in two cells.", "cautions": ["Some of these results are doubtful; see the notes after them."], "at_300_k_w_per_m_k": 0.802, "its_standard_error_over_the_cells": 0.01, "by_cell_at_300_k_w_per_m_k": {"1": 0.774, "2": 0.824, "3": 0.801, "4": 0.831, "5": 0.82, "6": 0.761}, "thermal_diffusivity_at_300_k_mm2_per_s": 0.335, "by_temperature_w_per_m_k": {"100 K": 0.381, "150 K": 0.536, "200 K": 0.654, "250 K": 0.74, "300 K": 0.802, "400 K": 0.88, "500 K": 0.923, "600 K": 0.949}, "notes_on_the_results": {"cautions": ["In cells 4 and 6, some interpolated modes away from Γ are imaginary, and are left out."]}}, "minimum_thermal_conductivity": {"method": "Cahill and Pohl's formula, for comparison, with the speeds of sound from Voigt's averages of VASP's r²SCAN+rVV10 elastic constants. For those a learned potential proposed how the ions follow a strain.", "known_error": "For about 75 oxides and nitrides, the value at 300 K was a median 1.0 times the measured one, and 0.7 to 1.6 for eight in ten. Such cells' Young's moduli average about a fifth under the measured ones, so the speeds are probably a tenth low.", "longitudinal_and_transverse_speeds_km_per_s": [5.09, 2.65], "at_300_k_w_per_m_k": 0.93, "at_high_temperature_w_per_m_k": 1.0}, "thermodynamics": {"method": "Our harmonic sums over the same r²SCAN+rVV10 modes of our DFT code, at constant volume.", "known_error": "They weren't checked against measurements. They leave out anharmonicity, expansion, the glass transition and the configurational entropy.", "heat_capacity_j_per_g_k": {"100 K": 0.143, "150 K": 0.214, "200 K": 0.271, "250 K": 0.313, "300 K": 0.345, "400 K": 0.385, "500 K": 0.408, "600 K": 0.422}, "vibrational_entropy_at_300_k_j_per_k_and_mole_of_atoms": 19.8, "zero_point_energy_mev_per_atom": 69.1}, "vibrations": {"method": "Our sums over the same harmonic r²SCAN+rVV10 modes and Allen–Feldman diffusivities of our DFT code, with the cells pooled. A participation ratio is 1 where all atoms share a mode's energy equally.", "known_error": "They weren't checked against measurements. In four cells of various glasses, VASP's wavenumbers agreed within about 5 cm⁻¹ (root mean square). So small a cell describes the lowest band poorly, and overstates a localised mode's participation ratio.", "columns": ["per cent of the modes", "their mean diffusivity in mm²/s", "per cent of the conductivity at 300 K", "their mean participation ratio at Γ", "per cent of the infrared intensity at Γ, by the Born charges of every cell"], "by_wavenumber_per_cm": {"0 to 50": [1.7, 0.841, 5.6, 0.13, 0.2], "50 to 100": [8.0, 0.457, 14.4, 0.2, 1.0], "100 to 150": [9.7, 0.375, 14.0, 0.25, 2.2], "150 to 200": [8.5, 0.319, 10.2, 0.34, 4.1], "200 to 250": [7.7, 0.275, 7.6, 0.38, 6.4], "250 to 300": [7.4, 0.287, 7.3, 0.38, 10.8], "300 to 350": [7.5, 0.317, 7.8, 0.38, 11.6], "350 to 400": [7.0, 0.317, 6.8, 0.38, 12.3], "400 to 450": [7.0, 0.324, 6.4, 0.35, 10.3], "450 to 500": [6.9, 0.305, 5.5, 0.34, 10.4], "500 to 550": [6.3, 0.299, 4.6, 0.33, 8.1], "550 to 600": [5.0, 0.3, 3.3, 0.29, 5.2], "600 to 650": [4.1, 0.297, 2.4, 0.27, 4.1], "650 to 700": [3.5, 0.26, 1.6, 0.25, 3.2], "700 to 750": [3.3, 0.214, 1.1, 0.21, 3.1], "750 to 800": [2.8, 0.198, 0.8, 0.15, 3.1], "800 to 850": [2.2, 0.159, 0.4, 0.11, 2.1], "850 to 900": [1.1, 0.101, 0.1, 0.07, 1.6], "900 to 950": [0.2, 0.036, 0.0, 0.03, 0.3]}}, "dielectric_response": {"method": "Perturbation theory in r²SCAN+rVV10 by our DFT code, on a shifted 2×2×2 mesh, with the ions' part from the harmonic modes at Γ. One soft mode can dominate that part in a cell, so these are medians over every cell.", "known_error": "These weren't themselves checked against measurements. In 356 oxide cells both constants were a median 2% above those of a method in VASP, whose static constant erred by about 25% against measured oxides. That one was 1.6 to 1.8 times too high for five of nine films with much La or Zr, and only 0.4 to 0.6 of the four highest measured constants, those of Nb₂O₅, SrTa₂O₆, LaLuO₃ and a bismuth borate.", "electronic_dielectric_constant": 4.02, "static_dielectric_constant": 18.8, "mean_born_charges_e": {"Al": 2.93, "Hf": 4.8, "La": 4.2, "O": -2.38, "Zr": 4.92}}, "run_times": ["r²SCAN+rVV10 relaxation, perturbation theory with a field and Allen–Feldman sums in our DFT code, 6 runs (97 to 102 atoms): 620 to 799 s each on 16 vCPUs (AMD EPYC)."]}